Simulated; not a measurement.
{"formula": "W5MnIr6", "space_group": "Immm", "property": "Mössbauer parameters", "of": {"nucleus": "193Ir"}, "method": {"name": "r²SCAN", "program": "dft", "known_error": "These runs use the DFT code's usual PAW data, as the ground state did."}, "notes": ["The hyperfine field rests on the calculated magnetic order, leaves out its orbital and dipolar parts, which can be as large, and isn't given as a value. It has hardly been tested at this nucleus, and may be several times off.", "Spin–orbit coupling is left out, which can move the gradients at and beside W and Ir. In our tests it moved some heavy elements' by next to nothing, and Bi's in Bi₂Se₃ by over half.", "The gradients are those of the magnetic state, whose order, uneven filling of the orbitals or slight distortion can give a site a gradient or an asymmetry that the structure's symmetry forbids.", "The remaining notes are on the crystal's structure and ground state.", "r²SCAN can give a metal moments that are too large, or that the real one lacks, and can choose the wrong order."], "caution": "Some of these results are doubtful; see the notes after them.", "values": {"sites": {"Ir1": {"isomer_shift_mm_per_s": 0.72, "quadrupole_splitting_mm_per_s": 0.21, "Vzz_1e21_V_per_m2": 1.27, "asymmetry": 0.67, "Vzz_axis": "along a", "contact_hyperfine_field_T": null}, "Ir2": {"isomer_shift_mm_per_s": 0.82, "quadrupole_splitting_mm_per_s": 0.46, "Vzz_1e21_V_per_m2": 2.75, "asymmetry": 0.75, "Vzz_axis": "along its bonds to Mn and W", "contact_hyperfine_field_T": null}}, "mean_isomer_shift_mm_per_s": 0.78}, "structure": {"cell": {"a": 3.915, "b": 7.711, "c": 11.713}, "sites": [["W", "2a", 0, 0, 0], ["W", "4i", 0, 0, 0.3301], ["W", "4j", 0.5, 0, 0.1674], ["Mn", "2d", 0.5, 0, 0.5], ["Ir", "4h", 0, 0.2492, 0.5], ["Ir", "8l", 0, 0.2501, 0.1671]], "relaxed_in": "r²SCAN", "starting_structure": "a calculated one from the Alexandria database"}, "ground_state": {"method": "r²SCAN", "program": "dft", "energy_above_hull_meV_per_atom": 49, "magnetic_order": "antiferromagnetic"}, "notes_on_the_results": {"notes": ["The parameters are for atoms at rest. Velocities are for the γ ray of 73 keV. The splitting has the sign of eQVzz, for the ground level's tabulated quadrupole moment Q of +751 mb (Stone, IAEA, INDC(NDS)-0833, 2021). A site's number counts its element's sites in the structure's order.", "At Ir1, a coarser mesh of k-points changes the quadrupole splitting by 0.04 mm/s.", "At Ir1 the calculation gives a contact hyperfine field of size 24.6 T.", "At Ir2, a coarser mesh of k-points changes the quadrupole splitting by 0.04 mm/s.", "At Ir2 the calculation gives a contact hyperfine field of size 11.3 T.", "By Löwdin's projections in the DFT code, Ir1's d orbitals hold 7.92 electrons, and dxy + dx²−y² − (dxz + dyz)/2 − dz² is −0.03, with z along the axis of Vzz; Ir2's d orbitals hold 7.89 electrons, and dxy + dx²−y² − (dxz + dyz)/2 − dz² is −0.03, with z along the axis of Vzz. These counts move charge from anions to cations, so they compare only between sites with like neighbours, and to about 0.03 electron. A positive imbalance makes Vzz more positive, but uneven p orbitals, which aren't counted, often outweigh it.", "The isomer shift is against Ir metal, from the density at the nucleus by a straight line that is fitted to the measured shifts of 7 sites. So few sites make the known error itself unsure, and five of them are complex ions, which we calculated in salts of our own choice."]}, "run_times": {"this_property": ["r²SCAN single point with electric field gradients (24 atoms, 528 k-points, spin-polarised): 4.4 min on 16 vCPUs (Intel Xeon).", "r²SCAN single point with electric field gradients on a coarser k-mesh as a check (24 atoms, 270 k-points, spin-polarised): 1.7 min on 16 vCPUs (Intel Xeon).", "r²SCAN single point (24 atoms, 270 k-points, spin-polarised): 73 s on 16 vCPUs (AMD EPYC).", "Together these used 1.9 vCPU-hours."]}}